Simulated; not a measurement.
{"formula": "LiCeEuSe3", "space_group": "Cmcm", "property": "relaxed structure and formation energy", "method": {"name": "r²SCAN+rVV10", "program": "dft", "known_error": "On compounds with a large volume per atom in our tests, it missed measured formation enthalpies by 0.06 eV per atom and volumes by 1.7% on average. Its competing phases and elements may have used any of our builds. Put on one zero, their energies agreed within 0.13 meV per atom in nine of ten, but about one magnetic run in fifty ended in another state."}, "notes": ["A learned potential took the relaxation's first steps, and DFT finished it. No distortion of lower symmetry was looked for, except any that an order of spins or orbitals brings, so the crystal may be unstable against one.", "The hull is built from a list of measured and predicted phases of these elements, in the same method. Most of those were relaxed by a learned potential and then loosely by DFT, which in a few left the potential's cell as it was.", "A label such as Se1 counts that element's sites, in the structure's order.", "Our list of phases has no other structure of this formula, so none was compared.", "r²SCAN leaves the 4f electron of trivalent Ce at the Fermi level, which can make an insulator a metal. A partly filled 4f shell has several states in r²SCAN, and a calculation can end in one that is up to 0.1 eV per atom above the lowest. r²SCAN can make the volume of a compound of divalent Eu 5% too small.", "r²SCAN+rVV10 can choose the wrong magnetic order, or give one to a crystal that really has none.", "The moment on Ce is the spin alone, without the orbital moment, which opposes the spin and is usually larger."], "caution": "Some of these results are doubtful; see the notes after them.", "values": {"formation_energy_eV_per_atom": -2.021, "energy_above_hull_meV_per_atom": 60, "cohesive_energy_eV_per_atom": 4.77, "band_gap_eV": 0.16, "gap_is_direct": true, "least_direct_gap_eV": 0.16, "density_g_per_cm3": 5.75, "volume_Å3_per_atom": 25.8, "magnetic_order": "ferromagnetic", "kind_of_order_is_decided_in_this_method": false, "net_moment_μB_per_formula_unit": 8.0, "dimensions_of_bonding": 3, "is_polar": false, "nearest_neighbours_Å": {"Li–Se": 2.5, "Ce–Se": 2.96, "Eu–Se": 3.07}, "neighbours": {"Li": "4 Se (2 at 2.50 and 2 at 2.54 Å) [LiSe₄ tetrahedron, angles 100 to 112°]", "Ce": "6 Se (4 at 2.96 and 2 at 2.99 Å) [CeSe₆ octahedron]", "Eu": "8 Se (2 at 3.07, 4 at 3.16 and 2 at 3.91 Å) and 3 Li (2 at 3.65 and 1 at 3.67 Å) [1 more Se at 4.41 Å]", "Se1": "2 Li at 2.54 Å (112° apart), 2 Ce at 2.99 Å and 2 Eu at 3.07 Å", "Se2": "1 Li at 2.50 Å, 2 Ce at 2.96 Å and 3 Eu (2 at 3.16 and 1 at 3.91 Å)"}, "shortest_distances_of_other_pairs_Å": {"Li–Ce": 3.49}, "lowest_mixture_of_other_formulas": [{"formula": "Ce2EuSe4", "space_group": "I-42d", "share_of_atoms": 0.583, "formation_energy_eV_per_atom": -2.286, "structure_is_by_analogy": true}, {"formula": "Li2Se", "space_group": "Fm-3m", "share_of_atoms": 0.25, "formation_energy_eV_per_atom": -1.42, "structure_is_from": "the Materials Project"}, {"formula": "EuSe", "space_group": "Fm-3m", "share_of_atoms": 0.167, "formation_energy_eV_per_atom": -2.353, "structure_is_from": "the Materials Project"}], "energy_above_that_mixture_meV_per_atom": 60}, "structure": {"cell": {"a": 4.2, "b": 13.302, "c": 11.082}, "sites": [["Li", "4c", 0, 0.4778, 0.25], ["Ce", "4a", 0, 0, 0], ["Eu", "4c", 0, 0.7536, 0.25], ["Se", "4c", 0, 0.0848, 0.25], ["Se", "8f", 0, 0.3574, 0.0771]], "relaxed_in": "r²SCAN+rVV10", "before_relaxation": {"source": "a calculated one from the Open Quantum Materials Database", "space_group": "Cmcm", "cell": {"a": 4.209, "b": 13.4, "c": 11.257}, "sites": [["Li", "4c", 0, 0.4782, 0.25], ["Ce", "4a", 0, 0, 0], ["Eu", "4c", 0, 0.7543, 0.25], ["Se", "4c", 0, 0.0864, 0.25], ["Se", "8f", 0, 0.3566, 0.0798]]}}, "notes_on_the_results": {"notes": ["Through its 4 Se, Li shares edges with 4 Ce and 3 Eu, and corners with 2 Li (Li–Se–Li 112°) and 4 Eu. Through its 6 Se, Ce shares edges with 4 Li, 2 Ce and 6 Eu, and corners with 2 Ce (Ce–Se–Ce 136°) and 4 Eu. Through its 8 Se, Eu shares faces with 2 Eu, edges with 3 Li, 6 Ce and 4 Eu, and corners with 4 Li and 4 Ce.", "The formation energy is relative to bcc Li, fcc Ce, distorted bcc Eu (antiferromagnetic in r²SCAN+rVV10) and trigonal Se.", "The magnetic order is undecided, since the states that were compared may fill their orbitals differently.", "The band gap is direct, at the zone-boundary point k = (0, 1, 0). Both edges of the gap belong to the majority spin. The valence bands are as high at a point near k = (0.08, 0.75, 0), to within 0.01 eV. r²SCAN puts europium's filled 4f states too high, so the real gap may be much wider than r²SCAN's. Here k is in the reciprocal axes of the conventional cell."]}, "run_times": {"relaxation_and_ground_state": ["The learned potential PET-OMat, first guess at the structure, which DFT may not use (12 atoms): 9 s on 4 vCPUs (Intel Xeon).", "r²SCAN+rVV10 single point, 4 runs (12 atoms, spin-polarised): from 3.4 min to 12 min (both of those: 80 k-points, light settings) on 4 vCPUs (Intel Xeon), summing to 27 min.", "r²SCAN+rVV10 single point, 12 runs (spin-polarised): from 49 s (12 atoms, 96 k-points, light settings) to 17 min (24 atoms, 40 k-points, light settings) on 16 vCPUs (Intel Xeon), summing to 82 min.", "r²SCAN+rVV10 relaxation, 3 runs (12 atoms, spin-polarised): from 1.7 min (288 k-points, 2 steps) to 12 min (144 k-points, 4 steps) on 16 vCPUs, summing to 16 min.", "r²SCAN+rVV10 single point, 3 runs (24 atoms, 48 k-points, spin-polarised, light settings): 24 to 39 s each on 16 vCPUs, summing to 1.7 min.", "r²SCAN+rVV10 relaxation, with its SCF unconverged (12 atoms, 144 k-points, spin-polarised): 3.8 min on 16 vCPUs (Intel Xeon).", "r²SCAN+rVV10 single point, with its SCF unconverged (12 atoms, 144 k-points, spin-polarised): 47 min on 16 vCPUs (Intel Xeon).", "r²SCAN+rVV10 single point with band energies, 2 runs (12 atoms, 288 k-points, spin-polarised): 1.7 min (bands at 39 k-points) and 1.9 min (bands at 100 k-points) on 16 vCPUs (AMD EPYC).", "Together these used 43 vCPU-hours."]}}